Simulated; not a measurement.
{"formula": "Sc6Ni2Cu", "space_group": "Immm", "property": "relaxed structure and formation energy", "method": {"name": "r²SCAN", "program": "dft", "known_error": "On alloys and other crystals with few anions or none in our tests, it missed measured formation enthalpies by 0.05 eV per atom and volumes by 1.5% on average. Its competing phases and elements may have used any of our builds. Put on one zero, their energies agreed within 0.13 meV per atom in nine of ten, but about one magnetic run in fifty ended in another state."}, "notes": ["A learned potential took the relaxation's first steps, and DFT finished it. No distortion of lower symmetry was looked for, except any that an order of spins or orbitals brings, so the crystal may be unstable against one.", "The hull is built from a list of measured and predicted phases of these elements, in the same method. Most of those were relaxed by a learned potential and then loosely by DFT, which in a few left the potential's cell as it was.", "In our tests the cohesive energies of 22 transition metals missed by 0.4 eV per atom on average, and a compound carries its elements' errors in proportion.", "The states at the Fermi level are averaged over about 0.1 eV.", "A label such as Sc1 counts that element's sites, in the structure's order.", "The formation energy is relative to hcp Sc (ferromagnetic in r²SCAN, unlike the real metal; the moments lower that metal by about 40 meV per Sc atom), ferromagnetic fcc Ni and fcc Cu.", "Our list of phases has no other structure of this formula, so none was compared."], "structure": {"cell": {"a": 8.714, "b": 8.75, "c": 9.032}, "sites": [["Sc", "8l", 0, 0.2029, 0.1721], ["Sc", "8m", 0.3063, 0, 0.2421], ["Sc", "8n", 0.3201, 0.2757, 0], ["Ni", "4e", 0.1511, 0, 0], ["Ni", "4i", 0, 0, 0.3741], ["Cu", "2b", 0, 0.5, 0.5], ["Cu", "2d", 0.5, 0, 0.5]], "relaxed_in": "r²SCAN", "before_relaxation": {"source": "a calculated one from the Alexandria database", "space_group": "Immm", "cell": {"a": 8.705, "b": 8.791, "c": 9.101}, "sites": [["Sc", "8l", 0, 0.2034, 0.1734], ["Sc", "8m", 0.3067, 0, 0.2436], ["Sc", "8n", 0.3199, 0.2747, 0], ["Ni", "4e", 0.1521, 0, 0], ["Ni", "4i", 0, 0, 0.3732], ["Cu", "2b", 0, 0.5, 0.5], ["Cu", "2d", 0.5, 0, 0.5]]}}, "values": {"formation_energy_eV_per_atom": -0.264, "energy_above_hull_meV_per_atom": 29, "cohesive_energy_eV_per_atom": 4.42, "band_gap_eV": 0.0, "states_at_fermi_level_per_eV_per_atom": 1.11, "unenhanced_sommerfeld_coefficient_mJ_per_K2_per_mol_of_atoms": 2.61, "density_g_per_cm3": 4.35, "volume_Å3_per_atom": 19.13, "magnetic_order": "none", "dimensions_of_bonding": 3, "is_polar": false, "nearest_neighbours_Å": {"Ni–Ni": 2.27, "Sc–Ni": 2.55, "Sc–Cu": 2.76}, "neighbours": {"Sc1": "3 Ni (1 at 2.55 and 2 at 2.70 Å), 1 Cu at 3.03 Å and 9 Sc at 3.11 to 3.36 Å", "Sc2": "2 Ni at 2.57 and 2.92 Å, 2 Cu at 2.76 and 2.88 Å and 9 Sc at 3.20 to 3.38 Å", "Sc3": "3 Ni (2 at 2.76 and 1 at 2.83 Å), 2 Cu at 2.88 and 3.41 Å and 9 Sc at 3.14 to 3.36 Å", "Ni1": "8 Sc (2 at 2.57, 4 at 2.70 and 2 at 2.83 Å), 1 Ni at 2.63 Å and 1 Cu at 3.04 Å", "Ni2": "1 Ni at 2.27 Å and 8 Sc (2 at 2.55, 4 at 2.76 and 2 at 2.92 Å)", "Cu1": "8 Sc (4 at 2.76 and 4 at 2.88 Å) and 2 Ni at 3.04 Å", "Cu2": "12 Sc (4 at 2.88, 4 at 3.03 and 4 at 3.41 Å) [icosahedron]"}, "lowest_mixture_of_other_formulas": [{"formula": "Sc2Ni", "space_group": "Pnma", "share_of_atoms": 0.667, "formation_energy_eV_per_atom": -0.337, "structure_is_by_analogy": true}, {"formula": "Sc2Cu", "space_group": "Pnma", "share_of_atoms": 0.333, "formation_energy_eV_per_atom": -0.205, "structure_is_by_analogy": true}], "energy_above_that_mixture_meV_per_atom": 29}, "notes_on_the_results": {"notes": ["The relaxed crystal is itself among the listed phases, one from Alexandria.", "No lower state came from starting with parallel or opposed spins."]}, "run_times": {"relaxation_and_ground_state": ["The learned potential PET-OMat, first guess at the structure, which DFT may not use (18 atoms): 8 s on 4 vCPUs (Intel Xeon).", "r²SCAN single point, 2 runs (18 atoms): 18 s (5×5×5 k-mesh, light settings) and 27 s (3×3×3 k-mesh, spin-polarised) on 4 vCPUs (AMD EPYC).", "r²SCAN single point, 19 runs (18 atoms): from 14 s to 74 s (both of those: 5×5×5 k-mesh, spin-polarised, light settings) on 16 vCPUs, summing to 8.0 min.", "r²SCAN relaxation (18 atoms, 108 k-points, 5 steps): 19 s on 16 vCPUs (AMD EPYC).", "r²SCAN single point with band energies (18 atoms, 5×5×5 k-mesh, bands at 153 k-points): 31 s on 16 vCPUs (Intel Xeon).", "Together these used 2.4 vCPU-hours."]}}